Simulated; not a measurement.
{"formula": "SrPdIn", "space_group": "Pbcm", "property": "Bader charges", "method": {"name": "r²SCAN, with Bader's analysis of the density", "program": "our DFT code", "known_error": "In our tests on over 100 crystals, our DFT code's and VASP's mean charges of an element differed by 0.01 e in the median, and by about 0.3 e at most, in perchlorates, where our DFT code's match a calculation with all the electrons."}, "notes": ["A Bader charge is not an oxidation state: in a salt it's usually smaller, and in an alloy it also counts how the atoms share the space.", "Our own script averages the atoms' charges, and gives any maximum of the density on a bond between two like atoms of a non-metal or metalloid to those atoms.", "Electrons between the atoms, as in an electride, count as an atom's unless the density has a maximum there."], "caution": "The crystal's structure or ground state is in some doubt; see the notes after the results.", "values": {"mean_charges_e": {"Sr": 1.32, "Pd": -1.17, "In": -0.15}, "mean_basin_volumes_Å3": {"Sr": 21.0, "Pd": 28.6, "In": 27.4}}, "structure": {"cell": {"a": 5.979, "b": 8.247, "c": 6.242}, "sites": [["Sr", "4d", 0.145, 0.0954, 0.25], ["Pd", "4d", 0.3636, 0.4696, 0.25], ["In", "4c", 0.6148, 0.25, 0]], "relaxed_in": "r²SCAN", "starting_structure": "a calculated one from the Alexandria database"}, "ground_state": {"method": "r²SCAN", "program": "our DFT code", "energy_above_hull_meV_per_atom": 41, "magnetic_order": "none"}, "notes_on_the_results": {"notes": ["The remaining notes are on the crystal's structure and ground state.", "The crystal lies 41 meV per atom above another structure of this formula, one from the Materials Project in space group Pnma."]}, "run_times": {"this_property": ["Our DFT code, r²SCAN single point with Bader charges (12 atoms, 280 k-points): 19 s on 16 vCPUs (Intel Xeon)."]}}